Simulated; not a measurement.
{"formula": "EuCo2(AsO4)2", "space_group": "R-3", "property": "band gap", "method": {"name": "HSE06, without phonons or spin–orbit coupling", "program": "our DFT code", "known_error": "In our tests on three rock-salt chalcogenides of divalent europium, HSE06's gap was 1 to 1.5 eV narrower than the measured one, and we have no test on its other compounds."}, "notes": ["The least direct gap is taken within one spin.", "With divalent europium this gap depends on the code: VASP's is usually about 0.3 eV narrower than our DFT code's.", "HSE06's band edges were sought on its k-mesh, at points where the ground state's bands lie at or near their edges, and where its own levels pointed to a narrower gap. So a place that symmetry doesn't fix is usually taken from those bands, and is only rough.", "HSE06 can hold up moments and open a false gap in a compound that is really a metal, as many with one d electron or a mixed valence are.", "HSE06 with spin–orbit coupling isn't set up here for magnets.", "Coordinates of k are in the reciprocal axes of the conventional cell.", "The remaining notes are on the crystal's structure and ground state.", "r²SCAN can make the volume of a compound of divalent Eu 5% too small.", "Going by its formulas, the lowest mixture of competing phases holds more trivalent Eu than the crystal does. r²SCAN binds that ion too weakly, and so puts the crystal too low against that mixture, by up to about 50 meV per atom.", "r²SCAN+U can choose the wrong magnetic order, or give one to a crystal that really has none."], "caution": "The crystal's structure or ground state is in some doubt; see the notes after the results.", "values": {"band_gap_eV": 1.96, "gap_type": "between opposite spins", "valence_top_at": "near k = (0.66, −0.33, 0.38)", "conduction_bottom_at": "Γ", "least_direct_gap_eV": 2.16, "least_direct_gap_at": "Γ", "band_gap_with_spin_orbit_eV": null, "sizes_of_the_largest_moments_within_atomic_spheres_μB": {"Eu": 6.91, "Co": 2.63}}, "structure": {"cell": {"a": 4.996, "c": 21.935}, "sites": [["Eu", "3a", 0, 0, 0], ["Co", "6c", 0, 0, 0.1725], ["As", "6c", 0, 0, 0.4195], ["O", "6c", 0, 0, 0.344], ["O", "18f", 0.0012, 0.3524, 0.7775]], "relaxed_in": "r²SCAN+U (U = 2.3 eV on Co)", "starting_structure": "a calculated one from the Open Quantum Materials Database"}, "ground_state": {"method": "r²SCAN+U", "program": "our DFT code", "energy_above_hull_meV_per_atom": 62, "band_gap_eV": 0.0, "magnetic_order": "ferrimagnetic", "kind_of_order_is_decided_in_this_method": false}, "notes_on_the_results": {"notes": ["The valence top is in the majority spin, and the conduction bottom in the other.", "The structure was relaxed as a metal's, since r²SCAN+U leaves it no gap.", "The remaining notes are on the crystal's structure and ground state.", "Another structure of this formula, one built by analogy in space group P-1, lies 25 meV per atom below the crystal.", "The magnetic order is undecided, since the lowest states are too close to rank with confidence.", "The Co ions lie on a symmetry axis and, by a rough count from the net moment, may have their d level partly filled. Uniform strains that split it led to no clearly lower state, but no run started from a Jahn–Teller distortion that alternates from ion to ion. So r²SCAN+U could have missed a gap that needs such a distortion, or an order of the orbitals or charges.", "r²SCAN puts europium's filled 4f states too high, which often closes a gap, and then makes its magnetic order unreliable. In that functional the crystal's electrons nearly fill whole bands, so the real one may well be a semiconductor."]}, "run_times": {"this_property": ["Our DFT code, HSE06 single point with band energies, 2 runs (13 atoms, 108 k-points, spin-polarised): 39 s (bands at 3 k-points) and 2.4 min (bands at 4 k-points) on 16 vCPUs."]}}